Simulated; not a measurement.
{"formula": "BaAlH5", "space_group": "Pna2_1", "property": "band gap", "method": {"name": "HSE06, without phonons or spin–orbit coupling, but for the values that name the coupling", "program": "dft", "known_error": "In our tests on 150 semiconductors to which it gave 1 to 4 eV, HSE06 missed the measured gap by 0.3 eV on average, and was up to about 1 eV too narrow in ionic ones."}, "notes": ["HSE06's band edges were sought on its k-mesh, at points where the ground state's bands lie at or near their edges, and where its own levels pointed to a narrower gap. So a place that symmetry doesn't fix is usually taken from those bands, and is only rough.", "Coordinates of k are in the reciprocal axes of the conventional cell."], "structure": {"cell": {"a": 9.171, "b": 7.039, "c": 5.084}, "sites": [["Ba", "4a", 0.1864, 0.1549, 0], ["Al", "4a", 0.0409, 0.6535, 0.0264], ["H", "4a", 0.0078, 0.5524, 0.3473], ["H", "4a", 0.0781, 0.7865, 0.7534], ["H", "4a", 0.0843, 0.8421, 0.2308], ["H", "4a", 0.1406, 0.3038, 0.5219], ["H", "4a", 0.2062, 0.5436, 0.0408]], "relaxed_in": "r²SCAN", "starting_structure": "a calculated one from the Materials Project"}, "values": {"band_gap_eV": 3.65, "gap_type": "indirect", "valence_top_at": "near k = (0, 0, 0.4)", "conduction_bottom_at": "near k = (0.47, 0.26, 0.1)", "least_direct_gap_eV": 3.8, "least_direct_gap_at": "near k = (0, 0, 0.4)", "band_gap_with_spin_orbit_eV": 3.65}, "ground_state": {"method": "r²SCAN", "program": "dft", "energy_above_hull_meV_per_atom": 0, "band_gap_eV": 3.18, "magnetic_order": "none"}, "notes_on_the_results": {"notes": ["Spin–orbit coupling doesn't change the gap in r²SCAN on this structure, and so is taken not to change HSE06's."]}, "run_times": {"this_property": ["HSE06 single point with band energies (28 atoms, 16 k-points, bands at 5 k-points): 21 s on 16 vCPUs (AMD EPYC).", "r²SCAN+SOC single point with band energies (28 atoms, 36 k-points, with a search for the band edges over many further k-points): 53 s on 16 vCPUs (AMD EPYC).", "Together these used 20 vCPU-minutes.", "Of these, the runs added for a study of the band edges with spin–orbit coupling (methods run: r²SCAN+SOC) used 14 vCPU-minutes.", "A calculation may also rest on runs that weren't added for it."]}}